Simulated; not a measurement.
{"material": "amorphous Sb₁₅Te₈₅", "family": "chalcogenide glasses", "design": {"Ge": 0, "As": 0, "Sb": 15, "Si": 0, "Ga": 0, "chalcogens": {"Te": 100}}, "nominal_atomic_percent": {"Sb": 15, "Te": 85.0}, "method": "One small cell of this glass, which a learned potential quenched from the melt. r²SCAN-D3 in the DFT code relaxed the atoms without spin, in a cell whose volume the potential had set, and HSE06 was run on the result. A gap lies between a cell's highest filled and lowest empty levels at Γ. The gap without tail states leaves about four orbitals per hundred atoms out of each band. The formation energy is from the elements' crystals, with no correction. The quench is many orders of magnitude faster than any real melt's, and the glass has no hydrogen or pores, so a deposited film may be denser or lighter. This composition may crystallise or unmix when it is really melted. In tests r²SCAN-D3 lowered the potential's resting cells by 20 to 75 meV/atom, so the potential's structures are approximate. No glass with Sb and without Ge was compared with measurements. In such selenides this potential has given Sb four Se at 2.72 Å, where measured Ge–Ga–Sb–Se glasses have three at 2.58 Å, so this network may be its artefact.", "check_against_measurements": "None of these values has been checked against measurements.", "atoms_in_the_cell": {"Sb": 12, "Te": 68}, "shows_crystalline_order": false, "formation_energy_ev_per_atom": 0.051, "r2scan_gap_ev": 0.332, "r2scan_gap_without_tail_states_ev": 0.797, "hse06_gap_ev": 0.54, "hse06_gap_without_tail_states_ev": 1.047, "relaxation": {"converged": true, "steps": 37, "energy_change_ev": -4.12, "largest_force_left_ev_per_angstrom": 0.069}, "structure_from_the_learned_potential": {"cubic_cell_side_angstrom": 14.048, "positions_angstrom": {"Sb": [[3.175, 12.143, 5.286], [12.2, 1.928, 9.384], [0.759, 4.967, 8.598], [13.415, 13.935, 5.078], [4.611, 10.923, 11.896], [6.484, 0.301, 7.442], [1.729, 1.243, 11.327], [4.267, 8.901, 2.623], [4.917, 7.922, 6.583], [10.824, 13.068, 11.962], [10.544, 12.765, 2.066], [8.559, 6.63, 0.784]], "Te": [[5.093, 11.705, 2.523], [8.336, 13.31, 9.56], [0.35, 6.514, 5.043], [10.063, 12.697, 7.261], [11.943, 7.742, 2.878], [8.215, 6.843, 7.614], [1.549, 9.217, 0.71], [2.898, 12.097, 0.102], [9.802, 9.086, 1.776], [12.075, 6.633, 13.141], [7.455, 3.484, 0.17], [12.749, 12.559, 9.715], [9.848, 6.13, 5.415], [2.678, 5.805, 3.19], [9.178, 2.845, 10.602], [7.623, 5.508, 3.811], [12.878, 4.173, 4.871], [3.818, 7.561, 9.391], [1.011, 2.023, 8.564], [11.747, 1.254, 2.503], [7.124, 11.423, 4.493], [10.211, 2.846, 13.19], [1.008, 5.4, 11.379], [2.345, 1.793, 2.165], [8.059, 0.361, 4.185], [5.486, 4.274, 8.399], [5.003, 11.395, 7.507], [9.459, 2.759, 3.203], [4.256, 5.212, 5.962], [0.786, 8.455, 8.389], [4.501, 6.213, 13.444], [4.628, 0.932, 9.565], [0.728, 12.166, 11.655], [0.978, 12.586, 7.069], [7.67, 11.23, 14.026], [6.652, 3.844, 11.522], [11.092, 5.176, 1.51], [6.076, 13.9, 11.667], [13.758, 10.28, 3.136], [13.397, 8.444, 10.864], [7.705, 2.98, 7.382], [12.539, 12.279, 0.038], [2.958, 11.683, 9.663], [12.034, 4.739, 8.919], [2.621, 9.148, 5.254], [10.923, 1.281, 6.646], [12.428, 8.052, 6.951], [9.476, 6.905, 12.106], [10.99, 9.183, 9.287], [13.132, 2.026, 12.241], [4.103, 1.139, 5.696], [6.877, 10.122, 9.973], [6.493, 7.407, 10.487], [1.061, 12.901, 2.902], [5.593, 1.44, 3.382], [4.014, 0.665, 13.814], [4.972, 4.599, 1.607], [1.105, 2.529, 4.992], [6.05, 8.51, 0.1], [9.631, 10.456, 11.971], [2.676, 8.65, 12.099], [8.657, 13.919, 0.1], [0.959, 6.169, 0.934], [6.779, 8.41, 4.116], [11.767, 11.458, 4.916], [0.346, 3.286, 0.924], [3.162, 3.752, 11.805], [8.843, 9.599, 7.293]]}}, "structure_relaxed_by_dft": {"cubic_cell_side_angstrom": 14.048, "positions_angstrom": {"Sb": [[3.062, 11.926, 5.228], [12.234, 2.15, 9.054], [0.301, 6.014, 8.239], [13.118, 13.938, 4.405], [4.894, 11.577, 11.694], [6.388, 0.385, 7.356], [1.529, 1.677, 11.294], [4.767, 8.343, 2.607], [4.658, 8.218, 6.676], [10.366, 13.097, 12.13], [9.995, 12.541, 2.209], [8.519, 6.1, 0.733]], "Te": [[5.315, 11.228, 2.74], [8.544, 13.452, 9.612], [0.316, 6.158, 5.324], [10.281, 12.775, 7.288], [11.759, 7.133, 2.769], [8.076, 6.863, 7.88], [2.193, 8.82, 1.299], [3.234, 12.513, 13.787], [9.732, 8.826, 1.99], [11.549, 7.285, 12.486], [7.718, 3.251, 0.24], [12.378, 12.84, 10.062], [9.997, 5.455, 6.168], [2.964, 5.206, 3.228], [9.151, 2.76, 10.042], [7.948, 5.089, 4.035], [12.652, 4.034, 4.797], [3.525, 8.058, 9.28], [1.038, 2.156, 8.51], [11.723, 0.734, 1.975], [7.268, 10.853, 4.974], [10.266, 2.363, 12.744], [0.333, 6.033, 11.678], [2.555, 1.289, 2.147], [8.259, 0.556, 4.323], [6.166, 4.662, 8.239], [4.825, 11.5, 7.523], [9.51, 2.941, 2.97], [4.316, 5.303, 6.193], [0.854, 10.238, 8.524], [4.321, 5.353, 13.336], [4.727, 1.428, 9.428], [0.519, 12.808, 11.843], [0.753, 12.438, 6.811], [7.177, 10.988, 0.351], [6.475, 4.145, 11.859], [11.297, 5.071, 0.965], [6.213, 0.205, 11.551], [13.524, 10.249, 3.171], [0.45, 9.232, 11.725], [7.999, 2.83, 7.127], [11.53, 11.083, 0.208], [2.968, 12.219, 9.596], [11.724, 4.99, 8.74], [2.432, 9.031, 5.112], [11.056, 1.344, 6.399], [12.758, 8.355, 7.777], [8.969, 6.217, 11.931], [11.475, 9.152, 10.339], [13.085, 2.93, 11.91], [4.234, 1.266, 5.691], [7.47, 10.621, 9.757], [6.139, 7.768, 10.217], [1.031, 12.607, 2.63], [5.671, 0.793, 3.286], [4.273, 1.045, 13.895], [5.068, 3.884, 1.852], [0.748, 2.228, 4.716], [6.095, 7.972, 0.111], [9.345, 10.35, 12.27], [3.099, 8.959, 12.686], [8.012, 13.699, 0.234], [1.347, 5.546, 0.924], [7.772, 8.254, 4.075], [11.367, 11.185, 4.661], [0.68, 2.72, 0.575], [2.707, 4.636, 11.077], [9.072, 9.903, 7.512]]}}, "run_times": ["a learned potential's quench at 0.5 K/ps in LAMMPS, 4 melts to a run, 4 runs (400 atoms): 5,331 to 6,943 s each on 4 vCPUs (AMD EPYC).", "a learned potential's quench of 6 small cells in LAMMPS (80 atoms): 369 s on 4 vCPUs (AMD EPYC).", "r²SCAN-D3 relaxation, 6 runs (80 atoms): 99 to 396 s each on 16 vCPUs (AMD EPYC, Intel Xeon).", "r²SCAN-D3 single point, 6 runs (80 atoms): 9 to 39 s each on 16 vCPUs (AMD EPYC, Intel Xeon).", "HSE06 single point, 6 runs (80 atoms): 27 to 55 s each on 16 vCPUs (AMD EPYC, Intel Xeon)."]}